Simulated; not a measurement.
{"formula": "MgAs2", "space_group": "I4_122", "property": "band gap", "method": {"name": "HSE06, without phonons or spin–orbit coupling, but for the values that name the coupling", "program": "dft", "known_error": "In our tests on 150 semiconductors to which it gave 1 to 4 eV, HSE06 missed the measured gap by 0.3 eV on average, and was up to about 1 eV too narrow in ionic ones."}, "notes": ["Coordinates of k are in the reciprocal axes of the conventional cell."], "caution": "The crystal's structure or ground state is in some doubt; see the notes after the results.", "values": {"band_gap_eV": 1.49, "gap_type": "direct", "valence_top_at": "zone-boundary point k = (1, 0, 0)", "conduction_bottom_at": "zone-boundary point k = (1, 0, 0)", "least_direct_gap_eV": 1.49, "band_gap_with_spin_orbit_eV": 1.47}, "structure": {"cell": {"a": 7.945, "c": 4.602}, "sites": [["Mg", "4a", 0, 0, 0], ["As", "8f", 0.4432, 0.25, 0.125]], "relaxed_in": "r²SCAN", "starting_structure": "a calculated one from the Alexandria database"}, "ground_state": {"method": "r²SCAN", "program": "dft", "energy_above_hull_meV_per_atom": 46, "band_gap_eV": 1.18, "magnetic_order": "none"}, "notes_on_the_results": {"notes": ["The gap with spin–orbit coupling is HSE06's, less the 0.02 eV that the coupling takes from the gap in r²SCAN on this structure.", "The remaining notes are on the crystal's structure and ground state.", "Only estimates put some other structures of this formula higher, so one may still be lower. They rest on stored DFT results in the DFT code's r²SCAN+rVV10, shifted by a fit to the scale of the DFT code's r²SCAN. Only the shift depends on structures that a learned potential relaxed."]}, "run_times": {"this_property": ["HSE06 single point with band energies (6 atoms, 6×6×6 k-mesh, bands at 2 k-points): 32 s on 16 vCPUs (AMD EPYC).", "r²SCAN+SOC single point with band energies (6 atoms, 81 k-points, with a search for the band edges over many further k-points): 12 s on 16 vCPUs (AMD EPYC).", "Together these used 12 vCPU-minutes.", "Of these, the runs added for a study of the band edges with spin–orbit coupling (methods run: r²SCAN+SOC) used 3.2 vCPU-minutes.", "A calculation may also rest on runs that weren't added for it."]}}